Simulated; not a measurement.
{"formula": "Tb2MgGe2", "space_group": "P4/mbm", "property": "orbital make-up of the electronic states", "method": {"name": "r²SCAN, with Löwdin's projections of the states", "program": "our DFT code", "known_error": "In our tests on 61 crystals, our DFT code and VASP agreed within 0.05 eV on a centre and 1 point on a share nine times in ten, but another choice of orbitals often changes a share by 10 to 60% of itself, and typically moves a centre by 0.1 eV, or by 0.3 for an early metal's d and 0.7 for a metal's p."}, "notes": ["Our DFT code projects the states on free atoms' orbitals, made orthogonal by Löwdin's method, and our own script averages over energy, so counts and shares are approximate.", "A shell's centre is the mean energy of the middle 80% of its filled states, over all its element's atoms, and its marks are the means around their 10% and 90% points. Its count includes its share of the bonds, so a formally empty shell has one too.", "Energies are from the Fermi level, and states are counted down to −17 eV. A shell may have gaps between its marks, so its centre is a mean and needn't be a level. Weight in a distant band can pull a mark far out, and the centre too.", "Densities of states are of both spins, and are converged to about 5%, except beside narrow peaks and in dips. Those at the Fermi level are averaged over about 0.1 eV, so beside a steep edge they take in its tail.", "The rest of the states lies in shells that aren't named, such as most elements' outer s, or in no orbital, as between the atoms. Most metals' empty p shells aren't projected on, so their neighbours' counts and shares take in part of that weight.", "The d shell of Tb is wide enough to take in part of the neighbours' states, so its weight in the filled states and at the Fermi level can be too high.", "The remaining notes are on the crystal's structure and ground state.", "Tb is calculated as trivalent, with its 4f electrons held in the core, so their moment and levels are left out. Its PAW file is pslibrary's, regenerated with an added f projector that was set by agreement with VASP."], "values": {"filled_shells": {"Tb 5d": {"electrons_per_atom": 2.3, "centre_eV": -2.11, "lower_mark_eV": -6.8, "upper_mark_eV": -0.5}, "Ge 4s": {"electrons_per_atom": 1.4, "centre_eV": -8.74, "lower_mark_eV": -10.3, "upper_mark_eV": -5.8}, "Ge 4p": {"electrons_per_atom": 3.2, "centre_eV": -2.6, "lower_mark_eV": -5.2, "upper_mark_eV": -1.0}}, "states_at_the_fermi_level_per_eV_per_atom": 0.26, "mean_states_per_eV_per_atom_in_ranges_from_the_fermi_level": {"−1.5 to 0 eV": 0.49, "−0.3 to 0 eV": 0.25, "0 to 0.3 eV": 0.27, "0 to 1.5 eV": 0.38}, "shares_at_the_fermi_level_percent": {"Tb 5d": 69, "Ge 4p": 20, "the rest": 10}, "states_at_the_fermi_level_per_eV_per_atom_of_its_element": {"Tb 5d": 0.45, "Ge 4s": 0.003, "Ge 4p": 0.13}}, "structure": {"cell": {"a": 7.272, "c": 4.245}, "sites": [["Tb", "4g", 0.178, 0.678, 0], ["Mg", "2b", 0, 0, 0.5], ["Ge", "4h", 0.3778, 0.8778, 0.5]], "relaxed_in": "r²SCAN", "starting_structure": "a calculated one from the Materials Project"}, "ground_state": {"method": "r²SCAN", "program": "our DFT code", "energy_above_hull_meV_per_atom": 0, "magnetic_order_without_4f_moments": "none"}, "notes_on_the_results": {"notes": ["Within 1.5 eV of the Fermi level the density of states, per eV and atom and averaged over about 0.1 eV, is highest (0.84) at the upper end of that range. Within 1.5 eV of the Fermi level it is lowest (0.21) at +0.40 eV."]}, "run_times": {"this_property": ["Our DFT code, r²SCAN single point with density of states (10 atoms, 225 k-points, 1,296-point k-mesh for the density of states): 15 s on 16 vCPUs (AMD EPYC)."]}}